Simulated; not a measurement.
{"formula": "KAg2RhCl6", "space_group": "R-3", "property": "refractive index and optical absorption", "method": {"name": "r²SCAN+rVV10 by independent particles, moved to HSE06's gap, without excitons, local fields, phonons or spin–orbit coupling", "program": "dft", "known_error": "In our tests on 54 crystals with direct gaps over 1.2 eV, it missed the refractive index measured below the gap by 3% on average, while Abbe numbers were about a quarter too high, and absorption near the edge was often only half the measured."}, "notes": ["If this gap lies between the filled and the empty d levels of Rh, excitations within that shell can absorb light far below it.", "The onsets share the error of HSE06's gap. In our tests on 13 compounds of Ru, Rh or Os without moments, to which it gave under 2.3 eV, HSE06's gap was always wider than the measured one, by 0.35 eV on average.", "Coordinates of k are in the reciprocal axes of the conventional cell.", "The remaining notes are on the crystal's structure and ground state.", "r²SCAN+rVV10 puts Cu's and Ag's filled d levels too high, so such a compound's gap is typically 1 to 2 eV too narrow, and can close."], "values": {"refractive_index_at_long_wavelengths": 1.89, "electronic_permittivity": 3.57, "refractive_index_at_589_nm": 1.95, "refractive_index_at_589_nm_by_polarisation": {"across c": 1.98, "along c": 1.88}, "birefringence_at_long_wavelengths": 0.078, "birefringence_at_589_nm": 0.1, "abbe_number": 18, "onset_of_direct_absorption_at_1_per_μm_eV": 3.24, "onset_above_band_gap_eV": 0.09, "onset_of_direct_absorption_at_10_per_μm_eV": 3.47, "direct_absorption_at_589_nm_per_μm": 0, "efficiency_of_an_ideal_solar_cell_0.5_μm_thick_by_direct_absorption_percent": 2.5}, "structure": {"cell": {"a": 6.643, "c": 20.334}, "sites": [["K", "3a", 0, 0, 0], ["Ag", "6c", 0, 0, 0.1822], ["Rh", "3b", 0, 0, 0.5], ["Cl", "18f", 0.0105, 0.293, 0.567]], "relaxed_in": "r²SCAN+rVV10", "starting_structure": "a calculated one from the Alexandria database"}, "ground_state": {"method": "r²SCAN+rVV10", "program": "dft", "energy_above_hull_meV_per_atom": 39, "magnetic_order": "none"}, "notes_on_the_results": {"notes": ["Every transition is moved up by 1.28 eV, which makes the least direct gap 3.18 eV, as in HSE06. The band gap in HSE06 is 3.15 eV, and without phonons nothing is absorbed between the two.", "The transition across r²SCAN+rVV10's least direct gap, at the zone-boundary point k = (0, 0.5, 1), is forbidden or nearly so: its Kane energy 2|p|²/m is under 0.01 eV. The first transition at that point whose mean Kane energy is 1 eV or more lies 3.02 eV higher.", "The polarisations' onsets lie close together: their spread, from where one reaches 1 per μm to where all do, is 0.01 eV.", "Up to 10 eV, the mean ε₂, smoothed by 0.1 eV, has 5 peaks, of which the lowest in energy and the most prominent are 1.4 at 3.5 eV, 2.0 at 4.8 eV, 4.7 at 5.6 eV and 6.2 at 7.2 eV.", "Sunlight (AM1.5G) offers 1.2 mA/cm² above the band gap of 3.15 eV, of which a film 500 nm thick on a mirror, with no reflection at its front, absorbs 1.0. With only the radiative loss of a perfect absorber with that gap, a film's efficiency would be 2.5%."]}, "run_times": {"this_property": ["HSE06 single point with band energies (10 atoms, 50 k-points, bands at 2 k-points): 11 s on 16 vCPUs (AMD EPYC).", "r²SCAN+rVV10 single point with independent-particle optics (10 atoms, 81 k-points, 106 bands, k·p interpolation between the k-points): 38 s on 4 vCPUs (Intel Xeon).", "r²SCAN+rVV10 single point with independent-particle optics (10 atoms, 81 k-points, 1 k-point for the optics, 24 empty bands): 31 s on 4 vCPUs (Intel Xeon).", "Together these used 7.5 vCPU-minutes."]}}